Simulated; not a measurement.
{"formula": "Fe(H3PO4)2(H2PO4)2", "space_group": "P-1", "property": "band gap", "method": {"name": "HSE06, without phonons or spin–orbit coupling", "program": "dft", "known_error": "In our tests on 44 magnetic insulators of 3d metals, HSE06 missed the measured gap, mostly an edge of absorption, by 0.7 eV on average, and was usually too wide."}, "notes": ["Excitations within a partly filled d shell can absorb light far below this gap.", "Coordinates of k are in the reciprocal axes of the conventional cell.", "The remaining notes are on the crystal's structure and ground state.", "r²SCAN+U+rVV10 can choose the wrong magnetic order, or give one to a crystal that really has none."], "caution": "The crystal's structure or ground state is in some doubt; see the notes after the results.", "structure": {"cell": {"a": 5.269, "b": 7.135, "c": 7.993, "alpha": 100.25, "beta": 97.14, "gamma": 92.13}, "sites": [["Fe", "1a", 0, 0, 0], ["H", "2i", 0.0119, 0.6331, 0.7539], ["H", "2i", 0.2347, 0.1339, 0.5787], ["H", "2i", 0.3418, 0.3208, 0.9625], ["H", "2i", 0.3648, 0.9116, 0.2663], ["H", "2i", 0.4001, 0.42, 0.362], ["P", "2i", 0.0477, 0.3269, 0.7488], ["P", "2i", 0.4329, 0.8269, 0.7697], ["O", "2i", 0.0958, 0.4941, 0.2816], ["O", "2i", 0.1131, 0.2337, 0.5675], ["O", "2i", 0.1134, 0.8093, 0.1782], ["O", "2i", 0.1613, 0.8212, 0.8146], ["O", "2i", 0.2996, 0.3982, 0.8697], ["O", "2i", 0.3547, 0.1692, 0.0836], ["O", "2i", 0.4428, 0.6487, 0.6247], ["O", "2i", 0.4694, 0.0084, 0.6865]], "relaxed_in": "r²SCAN+U+rVV10 (U = 2.5 eV on Fe)", "starting_structure": "a guess, made by putting other elements into another crystal's structure, and relaxing or resizing it with learned potentials"}, "values": {"band_gap_eV": 4.42, "gap_type": "direct", "valence_top_at": "zone-boundary point k = (0.5, 0, −0.5)", "conduction_bottom_at": "zone-boundary point k = (0.5, 0, −0.5)", "least_direct_gap_eV": 4.42, "sizes_of_the_largest_moments_within_atomic_spheres_μB": {"Fe": 3.49}}, "ground_state": {"method": "r²SCAN+U+rVV10", "program": "dft", "energy_above_hull_meV_per_atom": 0, "band_gap_eV": 3.74, "magnetic_order": "ferromagnetic", "kind_of_order_is_decided_in_this_method": false}, "notes_on_the_results": {"notes": ["Both edges belong to the minority spin.", "The valence bands are as high at the zone-boundary point k = (0, 0.5, −0.5), to within 0.01 eV.", "The remaining notes are on the crystal's structure and ground state.", "The magnetic order is undecided, since the lowest states are too close to rank with confidence."]}, "run_times": {"this_property": ["HSE06 single point with band energies (31 atoms, 24 k-points, bands at 4 k-points, spin-polarised): 62 s on 16 vCPUs (Intel Xeon)."]}}